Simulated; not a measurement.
{"material": "amorphous SiO₂/largely crystalline HfO₂ with an oxide layer of 50% B and 50% Ce", "family": "dipole layers between amorphous silica and largely crystalline hafnia", "design": {"dopant": "B", "codopant": "Ce", "share": 50}, "added_cations_1e14_per_cm2": {"B": 3.63, "Ce": 3.63}, "method": "Learned potentials made this structure. NEP89 quenched the two films, and PET-MAD relaxed them, and then, with every mass set to 25 u, melted the middle of the stack at 5000 K, held it at 3200 K for 4.5 ps, cooled it to 1400 K in 9 ps and then to 100 K, and relaxed it. r²SCAN at 500 eV (PAW, Γ point, dipole correction) then relaxed it for up to 12 steps, towards 0.12 eV/Å. Atoms tagged 0 stayed where the potentials put them, and those tagged 2 moved as one body. The undoped stacks' and crystalline oxides' values were calculated beforehand in the DFT code, with the same PAW files. A threshold shift is the vacuum step of a blank, which is the same stack with a layer of HfO₂, less this stack's.", "check_against_measurements": "This method missed its check: for six elements, differences between mean shifts were 0.32 V off, where 0.25 was allowed and predicting no change gives 0.44. That supports a large change's direction, and not its size. The other quantities are unchecked. No measured shift was compared for B. No measured shift was compared for Ce.", "limits": "There is no silicon channel, gate metal or fixed charge, and the layer was put at the interface by hand. The potentials have no explicit long-range electrostatics. PET-MAD's energies favour large dipoles more than r²SCAN's do, so it probably exaggerates differences between layers. The slab's free faces can set its gap. The melt's height is fixed by an assumed volume for each oxide, which the added thickness mostly repeats.", "note": "This is one small glass. Its step scatters from glass to glass by 0.6 to 1.2 V, depending on the layer, so only the mean of many is a prediction. A state's shares are as the DFT code divides it among the atoms, and another division would give other shares.", "zero_of_the_shifts": "The blank only adds HfO₂ to HfO₂, which should shift nothing, yet its vacuum step lies 0.26 ± 0.05 V from that of the stack with no layer, for an unknown cause. So the zero of these shifts is unsure by about that much, and those from the blank were mostly more negative than the measured ones.", "threshold_shift_of_all_cells_V": {"mean": -0.518, "standard_error": 0.064, "cells": 124, "mean_from_the_stack_with_no_layer": -0.257}, "r2SCAN": {"vacuum_step_hafnia_less_silica_eV": -1.582, "slab_gap_eV": 1.043, "highest_filled_state_shares": {"O": 0.96, "Si": 0.0, "Hf": 0.04, "B": 0.0, "Ce": 0.0}, "lowest_empty_state_shares": {"O": 0.04, "Si": 0.0, "Hf": 0.0, "B": 0.0, "Ce": 0.96}, "threshold_shift_V": 0.287, "largest_force_left_eV_per_angstrom": 0.103, "dopants": {"B": {"effective_coordination_number": 2.98, "oxygen_bond_angstrom": 1.371, "share_of_its_oxygens_on_Si": 0.25, "share_of_its_oxygens_on_Hf": 0.58}, "Ce": {"effective_coordination_number": 4.47, "oxygen_bond_angstrom": 2.214, "share_of_its_oxygens_on_Si": 0.33, "share_of_its_oxygens_on_Hf": 0.61}}, "Si_O_Si_bridges": 41, "oxygens_on_one_Si": 14, "O_O_bonds": 0}, "structure_from_the_learned_potentials": {"cell_angstrom": [10.5, 10.5, 29.0], "elements": "O O Si O O O O Si O O O Si O O O Si O Si Si O O O O O O O Si O Si Si O O O Si O O Si O Si O Si O O O O Si O O Si O Si O O O O Si O O Si O O Si Si O O Si Si O Si Si O O O O Hf O O O O O O O O O Hf Hf O Hf Hf O O Hf O Hf O O O Hf O Hf Hf O O O O O O Hf Hf O O O Hf Hf O O Hf O Hf O O Hf O O O Hf O O O O Hf Hf O Hf O O O Hf O O O O Hf Hf O O O O B O O O B B Ce B O O O O O O Ce O Ce Ce", "tags": "1000100110000110010010110010011010101111100110011111001110000100111100112212111222122212111221121121212122212211121212112222122111122211211121211111111111111111111111", "positions_angstrom": [[6.466, 9.056, 9.864], [10.329, 9.98, 5.435], [3.38, 1.358, 6.138], [6.757, 5.049, 8.332], [0.483, 9.175, 10.05], [6.169, 8.656, 5.635], [4.841, 9.188, 7.817], [4.095, 9.026, 11.941], [5.055, 3.253, 12.345], [3.032, 5.545, 5.21], [8.821, 7.913, 5.511], [7.364, 7.682, 6.178], [7.902, 3.769, 6.363], [8.728, 7.616, 10.078], [3.225, 1.823, 10.358], [0.332, 0.782, 6.254], [10.494, 8.426, 7.544], [4.232, 2.049, 9.122], [10.331, 9.633, 8.633], [9.469, 2.91, 8.359], [9.722, 4.259, 10.89], [4.723, 3.605, 8.959], [5.593, 5.638, 10.591], [5.442, 0.936, 9.246], [10.488, 4.592, 6.655], [1.016, 7.548, 5.244], [10.369, 3.357, 9.685], [3.54, 8.05, 5.872], [9.413, 3.357, 6.799], [5.248, 6.078, 12.11], [0.434, 2.019, 10.394], [0.295, 0.471, 7.857], [4.901, 10.083, 12.839], [10.304, 8.426, 5.913], [4.83, 7.611, 12.072], [1.853, 0.997, 5.818], [9.974, 8.145, 10.992], [6.412, 5.788, 13.199], [6.292, 0.274, 13.306], [7.568, 3.424, 13.137], [7.889, 8.286, 16.966], [9.912, 2.078, 5.931], [6.963, 6.157, 5.875], [6.888, 3.391, 10.503], [0.948, 4.46, 9.109], [3.625, 4.202, 5.976], [1.872, 6.428, 7.376], [8.178, 9.257, 18.278], [7.815, 8.574, 9.151], [4.002, 9.532, 10.368], [5.989, 4.414, 9.608], [6.298, 8.297, 16.678], [3.558, 1.579, 7.745], [3.666, 2.724, 5.287], [3.229, 6.888, 15.194], [5.179, 9.835, 9.276], [9.528, 9.016, 12.202], [4.324, 0.111, 5.671], [2.386, 6.914, 5.892], [5.187, 4.408, 6.344], [7.48, 7.823, 7.778], [7.745, 4.978, 13.686], [4.714, 9.126, 6.216], [2.556, 3.998, 7.2], [8.333, 6.878, 17.765], [10.239, 5.327, 12.001], [6.574, 2.806, 11.988], [0.973, 5.013, 12.965], [6.7, 4.818, 6.721], [1.29, 4.928, 7.612], [8.941, 5.707, 12.899], [8.74, 9.878, 8.875], [6.402, 5.774, 23.726], [1.152, 8.528, 21.965], [9.4, 9.635, 14.126], [1.143, 5.8, 21.774], [1.612, 6.969, 17.971], [9.24, 0.928, 15.273], [6.568, 1.639, 19.428], [4.656, 8.53, 21.953], [4.654, 0.555, 21.768], [6.402, 0.524, 23.721], [0.162, 5.488, 16.053], [2.899, 5.776, 23.719], [9.904, 9.648, 22.262], [8.15, 1.811, 23.358], [2.787, 10.02, 20.013], [8.15, 7.06, 23.355], [1.89, 2.026, 19.648], [4.026, 2.049, 19.364], [0.281, 6.786, 11.365], [4.652, 1.813, 23.352], [4.65, 3.279, 21.963], [4.899, 0.279, 19.602], [9.741, 9.605, 20.194], [9.901, 8.213, 23.79], [5.985, 1.239, 14.592], [9.02, 5.01, 17.23], [6.399, 8.215, 23.777], [5.702, 3.321, 18.637], [4.651, 7.065, 23.347], [2.527, 1.468, 13.39], [6.399, 2.965, 23.786], [5.27, 2.457, 16.79], [1.147, 3.276, 21.962], [9.899, 5.771, 23.726], [8.158, 8.525, 21.965], [3.095, 6.118, 16.934], [9.897, 4.395, 22.255], [9.898, 2.963, 23.783], [0.511, 8.262, 14.346], [0.42, 0.484, 13.28], [8.352, 7.876, 19.793], [2.898, 4.396, 22.255], [1.453, 1.002, 15.424], [2.905, 8.215, 23.776], [1.228, 8.758, 19.246], [9.905, 0.523, 23.734], [0.099, 1.161, 17.084], [6.647, 9.796, 20.218], [2.899, 2.964, 23.782], [2.904, 9.648, 22.251], [8.157, 0.549, 21.777], [4.653, 5.8, 21.77], [7.465, 9.773, 13.645], [1.15, 1.812, 23.354], [2.906, 0.524, 23.719], [2.893, 6.924, 20.088], [8.545, 1.265, 17.591], [4.402, 7.521, 17.859], [4.818, 6.285, 19.692], [6.402, 4.396, 22.257], [8.148, 3.272, 21.962], [1.148, 7.062, 23.354], [2.295, 4.026, 19.992], [6.051, 4.567, 20.148], [8.149, 5.799, 21.773], [1.206, 5.738, 19.613], [10.076, 4.788, 18.922], [10.408, 1.58, 19.296], [1.147, 0.553, 21.773], [4.904, 9.847, 17.85], [6.408, 9.648, 22.252], [8.369, 0.587, 19.451], [3.924, 5.286, 12.675], [10.377, 3.255, 16.564], [8.782, 8.559, 15.714], [3.957, 3.692, 14.423], [1.422, 0.988, 14.058], [6.506, 7.233, 19.842], [7.968, 4.737, 15.261], [2.148, 4.252, 16.454], [5.199, 8.574, 17.459], [0.774, 4.297, 16.287], [7.567, 2.218, 15.801], [4.274, 4.028, 13.172], [1.996, 1.834, 17.73], [7.457, 3.756, 17.634], [4.418, 4.985, 18.115], [2.549, 8.972, 12.373], [0.664, 9.81, 17.767], [10.338, 7.275, 19.88], [1.777, 0.702, 11.402], [6.746, 1.222, 12.034], [1.797, 7.0, 13.626], [3.484, 2.179, 15.793]]}, "structure_after_r2SCAN": {"cell_angstrom": [10.5, 10.5, 29.0], "elements": "O O Si O O O O Si O O O Si O O O Si O Si Si O O O O O O O Si O Si Si O O O Si O O Si O Si O Si O O O O Si O O Si O Si O O O O Si O O Si O O Si Si O O Si Si O Si Si O O O O Hf O O O O O O O O O Hf Hf O Hf Hf O O Hf O Hf O O O Hf O Hf Hf O O O O O O Hf Hf O O O Hf Hf O O Hf O Hf O O Hf O O O Hf O O O O Hf Hf O Hf O O O Hf O O O O Hf Hf O O O O B O O O B B Ce B O O O O O O Ce O Ce Ce", "tags": "1000100110000110010010110010011010101111100110011111001110000100111100112212111222122212111221121121212122212211121212112222122111122211211121211111111111111111111111", "positions_angstrom": [[6.453, 9.064, 9.867], [10.329, 9.98, 5.435], [3.38, 1.358, 6.138], [6.757, 5.049, 8.332], [0.466, 9.167, 10.052], [6.169, 8.656, 5.635], [4.841, 9.188, 7.817], [3.999, 9.058, 11.881], [4.965, 3.26, 12.315], [3.032, 5.545, 5.21], [8.821, 7.913, 5.511], [7.364, 7.682, 6.178], [7.902, 3.769, 6.363], [8.71, 7.612, 10.062], [3.201, 1.845, 10.351], [0.332, 0.782, 6.254], [10.494, 8.426, 7.544], [4.222, 2.054, 9.122], [10.331, 9.633, 8.633], [9.469, 2.91, 8.359], [9.665, 4.301, 10.862], [4.723, 3.605, 8.959], [5.516, 5.685, 10.541], [5.43, 0.942, 9.26], [10.488, 4.592, 6.655], [1.016, 7.548, 5.244], [10.341, 3.394, 9.679], [3.54, 8.05, 5.872], [9.413, 3.357, 6.799], [5.139, 6.106, 12.056], [0.398, 2.057, 10.395], [0.295, 0.471, 7.857], [4.795, 10.126, 12.768], [10.304, 8.426, 5.913], [4.689, 7.629, 12.059], [1.853, 0.997, 5.818], [9.927, 8.173, 10.989], [6.297, 5.82, 13.147], [6.203, 0.276, 13.244], [7.451, 3.447, 13.164], [7.726, 8.349, 16.892], [9.912, 2.078, 5.931], [6.963, 6.157, 5.875], [6.857, 3.447, 10.527], [0.939, 4.48, 9.113], [3.625, 4.202, 5.976], [1.872, 6.428, 7.376], [7.991, 9.33, 18.194], [7.802, 8.583, 9.144], [3.952, 9.526, 10.306], [5.965, 4.443, 9.6], [6.142, 8.404, 16.569], [3.558, 1.579, 7.745], [3.666, 2.724, 5.287], [3.096, 6.935, 15.155], [5.17, 9.84, 9.267], [9.428, 9.09, 12.139], [4.324, 0.111, 5.671], [2.386, 6.914, 5.892], [5.187, 4.408, 6.344], [7.48, 7.823, 7.778], [7.622, 5.021, 13.664], [4.714, 9.126, 6.216], [2.556, 3.998, 7.2], [8.113, 6.942, 17.712], [10.156, 5.34, 12.01], [6.495, 2.829, 11.983], [0.877, 5.01, 12.981], [6.7, 4.818, 6.721], [1.29, 4.928, 7.612], [8.837, 5.715, 12.877], [8.738, 9.88, 8.872], [6.218, 5.829, 23.649], [0.968, 8.583, 21.888], [9.286, 9.667, 14.081], [0.96, 5.855, 21.697], [1.417, 7.082, 17.908], [9.069, 0.956, 15.219], [6.354, 1.679, 19.353], [4.472, 8.585, 21.877], [4.47, 0.61, 21.692], [6.218, 0.579, 23.644], [-0.076, 5.596, 16.04], [2.716, 5.83, 23.643], [9.721, 9.703, 22.186], [7.966, 1.866, 23.282], [2.607, 10.043, 19.941], [7.967, 7.115, 23.279], [1.69, 2.14, 19.583], [3.813, 2.083, 19.271], [0.213, 6.812, 11.409], [4.468, 1.868, 23.275], [4.467, 3.334, 21.886], [4.699, 0.319, 19.536], [9.555, 9.69, 20.114], [9.718, 8.268, 23.714], [5.914, 1.249, 14.523], [8.808, 5.082, 17.215], [6.216, 8.27, 23.701], [5.497, 3.361, 18.56], [4.468, 7.12, 23.27], [2.404, 1.561, 13.426], [6.216, 3.02, 23.71], [5.097, 2.468, 16.704], [0.964, 3.331, 21.886], [9.715, 5.826, 23.649], [7.974, 8.58, 21.888], [2.913, 6.201, 16.896], [9.713, 4.45, 22.179], [9.714, 3.018, 23.706], [0.393, 8.3, 14.239], [0.319, 0.529, 13.25], [8.128, 7.962, 19.737], [2.714, 4.451, 22.179], [1.281, 1.052, 15.408], [2.721, 8.269, 23.7], [1.003, 8.864, 19.167], [9.721, 0.577, 23.658], [-0.107, 1.264, 17.021], [6.478, 9.832, 20.134], [2.715, 3.019, 23.706], [2.721, 9.702, 22.175], [7.973, 0.604, 21.701], [4.469, 5.855, 21.693], [7.344, 9.74, 13.58], [0.966, 1.866, 23.278], [2.722, 0.578, 23.643], [2.738, 6.941, 20.002], [8.349, 1.352, 17.53], [4.287, 7.529, 17.762], [4.638, 6.306, 19.616], [6.218, 4.451, 22.18], [7.964, 3.326, 21.886], [0.965, 7.117, 23.278], [2.106, 4.109, 19.924], [5.858, 4.599, 20.067], [7.965, 5.854, 21.697], [1.005, 5.844, 19.558], [9.894, 4.832, 18.884], [10.219, 1.667, 19.224], [0.963, 0.608, 21.697], [4.711, 9.867, 17.798], [6.224, 9.703, 22.175], [8.165, 0.653, 19.377], [3.815, 5.295, 12.587], [10.164, 3.336, 16.449], [8.661, 8.59, 15.663], [3.905, 3.767, 14.393], [1.29, 1.047, 14.048], [6.303, 7.281, 19.802], [7.788, 4.815, 15.246], [1.927, 4.357, 16.308], [5.043, 8.617, 17.371], [0.543, 4.4, 16.194], [7.371, 2.291, 15.739], [4.187, 4.059, 13.122], [1.777, 2.005, 17.658], [7.251, 3.804, 17.574], [4.2, 4.988, 18.028], [2.449, 9.047, 12.306], [0.487, 9.923, 17.691], [10.122, 7.348, 19.815], [1.725, 0.749, 11.405], [6.678, 1.246, 12.001], [1.719, 7.04, 13.551], [3.221, 2.343, 15.79]]}, "run_times": ["melt and quench of 2 cells with the learned potential PET-MAD, 64 runs (166 atoms): 3,548 to 6,232 s each on 4 vCPUs (AMD EPYC, Intel Xeon).", "r²SCAN relaxation, 127 runs (166 atoms): 503 to 9,206 s each on 16 vCPUs (AMD EPYC, Intel Xeon).", "HSE06 single point, 4 runs (166 atoms): 653 to 1,732 s each on 16 vCPUs (AMD EPYC, Intel Xeon)."]}